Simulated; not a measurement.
{"formula": "Nb5Fe6Al", "space_group": "Immm", "property": "altermagnetism and spin splitting", "method": {"name": "r²SCAN", "program": "dft", "known_error": "Its classing of a given order agreed with a second analysis for all 137 antiferromagnets in our tests, so it is as sure as the calculated order and structure."}, "notes": ["The remaining notes are on the crystal's structure and ground state.", "r²SCAN puts the magnetic metals Cr, Fe and Co too low in energy beside many of their compounds, so one that has been made can seem unstable, most of all where that element is among its competing phases.", "r²SCAN can give a metal moments that are too large, or that the real one lacks, and can choose the wrong order."], "values": {"is_altermagnet": false, "largest_spin_moment_within_a_sphere_μB": 1.87, "best_other_order_less_best_altermagnet_meV_per_magnetic_atom": -60}, "structure": {"cell": {"a": 4.335, "b": 5.961, "c": 13.135}, "sites": [["Nb", "2a", 0, 0, 0], ["Nb", "4i", 0, 0, 0.3397], ["Nb", "4j", 0.5, 0, 0.1688], ["Fe", "4h", 0, 0.252, 0.5], ["Fe", "8l", 0, 0.2501, 0.166], ["Al", "2d", 0.5, 0, 0.5]], "relaxed_in": "r²SCAN", "starting_structure": "a guess, made by putting other elements into a known structure and scaling its cell"}, "ground_state": {"method": "r²SCAN", "program": "dft", "energy_above_hull_meV_per_atom": 102, "magnetic_order": "antiferromagnetic"}, "notes_on_the_results": {"notes": ["In the calculated order, spins are opposed in all of the Fe1–Fe1 pairs at 2.96 Å and in all of the Fe2–Fe2 pairs at 2.98 Å. An element's sites are numbered as they come in the structure. The real crystal's pattern can be another.", "It isn't an altermagnet, since a translation takes one spin's atoms to the other's, which makes the two spins' bands the same at every k-point. Of the orders that were searched, the best altermagnet lies 60 meV per Fe higher. That compares the best order of each sort on the structure and k-points of the search's rougher runs, and so leaves out what each gains by relaxing."]}}